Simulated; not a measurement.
{"formula": "Na2YCl5", "space_group": "Cmcm", "property": "effective masses", "method": {"name": "r²SCAN+rVV10 without spin–orbit coupling or phonons, as the bare bands' conductivity masses, averaged over each edge's carriers at 300 K", "program": "The DFT code and BoltzTraP2 26.3.1", "known_error": "In our tests against HSE06 with spin–orbit coupling, r²SCAN's mean masses were 8% off for the electrons of 12 semiconductors and 13% off for the holes of nine, which were mostly too light."}, "notes": ["A carrier's mass is the harmonic mean over directions.", "The distance to the next band is the least at one k-point, among the states within 0.1 eV of the edge.", "Values are capped at 50 mₑ. A heavier mass is only rough, and the interpolation's noise can make it far too light.", "Coordinates of k are in the reciprocal axes of the conventional cell.", "The remaining notes are on the crystal's structure and ground state.", "The gap of a halide in r²SCAN+rVV10 is typically 25 to 35% too narrow, by our tests."], "caution": "The crystal's structure or ground state is in some doubt; see the notes after the results.", "structure": {"cell": {"a": 5.301, "b": 13.236, "c": 13.337}, "sites": [["Na", "8f", 0, 0.1481, 0.0565], ["Y", "4c", 0, 0.81, 0.25], ["Cl", "4c", 0, 0.2713, 0.25], ["Cl", "8f", 0, 0.0467, 0.6207], ["Cl", "8f", 0, 0.3121, 0.5906]], "relaxed_in": "r²SCAN+rVV10", "starting_structure": "a calculated one from the Alexandria database"}, "values": {"electron_mass_mₑ": 2.3, "electron_masses_by_direction_mₑ": {"along a": 0.89, "along b": 5.3, "along c": "over 50"}, "electron_density_of_states_mass_mₑ": 5.3, "effective_density_of_conduction_states_at_300_K_per_cm3": 3e+20, "conduction_bottom_at": "zone-boundary point k = (0, 1, 0.5)", "distance_to_the_next_conduction_band_eV": 0.0, "hole_mass_mₑ": 2.6, "hole_masses_by_direction_mₑ": {"along c": 1.2, "along b": 4.0, "along a": 24}, "hole_density_of_states_mass_mₑ": 3.7, "effective_density_of_valence_states_at_300_K_per_cm3": 1.8e+20, "valence_top_at": "Γ", "distance_to_the_next_valence_band_eV": 0.15}, "ground_state": {"method": "r²SCAN+rVV10", "program": "dft", "energy_above_hull_meV_per_atom": 54, "magnetic_order": "none"}, "notes_on_the_results": {"notes": ["Electrons, whose edge lies at the zone-boundary point k = (0, 1, 0.5): 0.89 mₑ along a, 5.35 along b and 56 along c, with a harmonic mean of 2.26. Their density-of-states mass, with all bands and valleys, is 5.26 mₑ. Two bands meet at the edge, to within 5 meV.", "The remaining notes are on the crystal's structure and ground state.", "Another structure of this formula, one built by analogy with a form of Na₂GdCl₅, in space group Pnma, lies 54 meV per atom below the crystal."]}, "run_times": {"this_property": ["r²SCAN+rVV10 single point with band energies, 6 runs (16 atoms, 24 k-points): from 5 s (bands at 34 k-points) to 58 s (bands at 320 k-points) on 16 vCPUs, summing to 2.1 min.", "r²SCAN+rVV10 single point with band energies (16 atoms, 24 k-points, bands at 1 k-point): 18 s on 4 vCPUs (Intel Xeon).", "BoltzTraP2, band interpolation and Boltzmann transport (16 atoms, 9 bands, 605 irreducible k-points): 27 s on 4 vCPUs (AMD EPYC).", "Together these used 37 vCPU-minutes."]}}